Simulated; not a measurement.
{"formula": "Tl4PbBr6", "space_group": "R-3c", "property": "orbital make-up of the electronic states", "method": {"name": "r²SCAN+rVV10, with Löwdin's projections of the states", "program": "our DFT code", "known_error": "In our tests on 61 crystals, our DFT code and VASP agreed within 0.05 eV on a centre and 1 point on a share nine times in ten, but another choice of orbitals often changes a share by 10 to 60% of itself, and typically moves a centre by 0.1 eV, or by 0.3 for an early metal's d and 0.7 for a metal's p."}, "notes": ["Our DFT code projects the states on free atoms' orbitals, made orthogonal by Löwdin's method, and our own script averages over energy, so counts and shares are approximate.", "A shell's centre is the mean energy of the middle 80% of its filled states, over all its element's atoms, and its marks are the means around their 10% and 90% points. Its count includes its share of the bonds, so a formally empty shell has one too.", "Energies are from the valence-band top, and states are counted down to −17 eV. A shell may have gaps between its marks, so its centre is a mean and needn't be a level. Weight in a distant band can pull a mark far out, and the centre too.", "The shares of the highest filled and the lowest empty state are means over any states that are degenerate with them. Those within 0.3 eV can differ, since a flatter band nearby can outweigh that state.", "The rest of the states lies in shells that aren't named, such as most elements' outer s, or in no orbital, as between the atoms.", "These states are calculated without spin–orbit coupling, which would split Br 4p, Pb 6p and Tl 6p.", "The remaining notes are on the crystal's structure and ground state.", "Without spin–orbit coupling, the gap in r²SCAN+rVV10 of a halide of Tl or Pb is typically about 10% too narrow.", "With spin–orbit coupling a gap in r²SCAN+rVV10 is usually too narrow, so it needn't be nearer the real one than the gap without."], "caution": "The crystal's structure or ground state is in some doubt; see the notes after the results.", "values": {"filled_shells": {"Tl 6s": {"electrons_per_atom": 2.0, "centre_eV": -3.75, "lower_mark_eV": -4.9, "upper_mark_eV": -0.7}, "Tl 6p": {"electrons_per_atom": 0.8, "centre_eV": null, "lower_mark_eV": null, "upper_mark_eV": -1.2}, "Pb 6s": {"electrons_per_atom": 1.9, "centre_eV": -6.46, "lower_mark_eV": -7.9, "upper_mark_eV": -0.5}, "Pb 6p": {"electrons_per_atom": 1.4, "centre_eV": null, "lower_mark_eV": null, "upper_mark_eV": -1.8}, "Br 4p": {"electrons_per_atom": 5.4, "centre_eV": -1.76, "lower_mark_eV": -3.6, "upper_mark_eV": -0.7}}, "shares_within_0.3_eV_of_the_valence_band_top_percent": {"Br 4p": 73, "Tl 6s": 12, "Pb 6s": 11, "Tl 6p": 2, "the rest": 1}, "shares_within_0.3_eV_of_the_conduction_band_bottom_percent": {"Tl 6p": 60, "Pb 6p": 18, "Br 4p": 8, "Tl 6s": 1, "the rest": 13}, "shares_of_the_highest_filled_state_percent": {"Br 4p": 74, "Pb 6s": 15, "Tl 6s": 8, "Tl 6p": 2, "the rest": 1}, "shares_of_the_lowest_empty_state_percent": {"Tl 6p": 65, "Pb 6p": 14, "Br 4p": 7, "the rest": 13}}, "structure": {"cell": {"a": 12.847, "c": 15.816}, "sites": [["Tl", "6a", 0, 0, 0.25], ["Tl", "18e", 0.3828, 0, 0.25], ["Pb", "6b", 0, 0, 0], ["Br", "36f", 0.0356, 0.2049, 0.39]], "relaxed_in": "r²SCAN+rVV10", "starting_structure": "a calculated one from the Alexandria database"}, "ground_state": {"method": "r²SCAN+rVV10", "program": "our DFT code", "energy_above_hull_meV_per_atom": 29, "magnetic_order": "none"}, "notes_on_the_results": {"notes": ["Part of Tl 6p lies far down, among the s bands, which pull its lower mark down to −14.2 eV, and can pull its centre too, which comes out at −4.15 eV, so neither is given as a value.", "Part of Pb 6p lies far down, among the s bands, which pull its lower mark down to −14.1 eV, and can pull its centre too, which comes out at −4.12 eV, so neither is given as a value.", "The remaining notes are on the crystal's structure and ground state.", "Another structure of this formula, one built by analogy in space group Pbam, lies 16 meV per atom below the crystal."]}, "run_times": {"this_property": ["Our DFT code, r²SCAN+rVV10 single point with density of states (22 atoms, 3×3×3 k-mesh, 6×6×6 k-mesh for the density of states): 51 s on 16 vCPUs (Intel Xeon)."]}}